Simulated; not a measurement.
{"what": "the N 1s XPS line, atom by atom", "series": ["the N 1s line in this stack, by the atom's bonds and depth, with typical atoms of the commonest and the most unlike bondings", "the N 1s line of N in each bonding at an interface, from that of the amorphous Si₃N₄ there, by the stack"], "stack": "Si₃N₄ on Si(111)", "model": "The clean cell has 280 atoms and is 11.5 × 13.3 Å in the plane. It repeats 15 Å of Si and 12 Å of amorphous Si₃N₄, with no vacuum. In the plane the Si has r²SCAN's lattice constant (a = 5.444 Å). The film is one small network of about 2.8 g/cm³, which stands in for the glass. 15% of its atoms are H, which its band edges and permittivity leave out. The channel's atoms with one, two and three bonds to N number 11, 0 and 0 at interface 1, and 11, 0 and 0 at interface 2. The cell has one twofold N atom and one fourfold N atom. The cell is one of 48 networks that were annealed by switching bonds under a model of springs, with 25 H atoms on chosen sorts of site. The learned potential PET-MAD relaxed the lowest, and r²SCAN chose among eight for a low energy, a clean gap, a small field in the channel and a usual density. The cell was aged until 47 anneals and pushes with PET-MAD proposed nothing that r²SCAN put 0.01 eV lower. r²SCAN then relaxed its atoms and its period. A real interface has many local structures, and this is only one.", "method": "XPS binding energies by ΔSCF in VASP 6.6.1, with plane waves to 420 eV and PAW potentials, in the screened hybrid HSE06, the meta-GGA r²SCAN and the GGA PBEsol, each self-consistent. A binding energy is the total energy with one core electron taken from one atom, less the ground state's, with the atoms held. The valence electrons relax about the hole. The hole is spherical and has no spin, and the other core electrons are frozen, so there are no multiplets, spin–orbit splittings, satellites or widths. The structures were relaxed beforehand in our DFT code's HSE06. The runs have the one k-point (¼, ¼, ¼). The electron leaves the cell, and the hole's periodic images are removed by this study's own solution of Komsa and Pasquarello's model, with the layers' calculated optical permittivities. That leaves a lone hole at its nearest interface, with the thick layer on each side going on for ever, and with any layer of under 8.5 Å between them as it is. No layer has free carriers. The PAW files are H, N and Si_GW. VASP's warning from BRMIX comes once, as a charged cell's run starts from neutral atoms' densities, and is harmless there. Where mixing didn't settle, a run went on by direct minimisation, and any error from FEXCP is that first try's.", "known_errors": "Against measurements, this study's HSE06 values (r²SCAN's at metals) were off on average by 0.32 eV (28.4%) in 55 shifts of atoms at interfaces or defects (with the right sign in 50 of the 51 of 0.3 eV or more), 0.33 eV (12.1%) in 16 shifts between layers (with the right sign in 16 of the 16 of 0.3 eV or more) and 0.42 eV (42% of a typical shift of 1 eV) in 38 lines counted from another element's or from a metal's Fermi level. Our marks are 25% with nine right signs in ten for each of the first two groups, and 0.5 eV for the third. By those, the first misses. Without GeO₂'s values, whose miss led us to change Ge's PAW file, the first group was 0.29 eV (26.6%) off, and the first misses. 49 more measured values have no calculated one. A measured peak's assignment to a bonding is itself often inferred, and some were measured on another shell, as Ga's and Ge's 3d. As a test of the frozen core, HSE06's shifts between gas molecules were set against all-electron ΔSCF in PySCF: N 1s was, on average over 5 shifts, 0.07 eV (2%) off. In r²SCAN, a cell of twice the area moved six shifts in three clean stacks by up to 0.04 eV (4% of a shift of 1 eV), and a 4 × 4 mesh of k-points by up to 0.01. A shift between two layers includes this model's interface dipole. Its error can only be judged from the band offsets, which have the functional's own error too. In our DFT code's HSE06 its barrier for holes from Si into amorphous Si₃N₄, as a mean over its interfaces, is 0.50 eV (26%) under the median of 5 laboratories' measurements.", "conventions": "A shift is positive where the binding energy is higher, and counts from a layer's mean line in the clean stack: N 1s from that of the amorphous Si₃N₄. A mean line is that of the layer's regular inner atoms, with their mean initial state and the mean screening of up to three of them. A shift's initial-state part is that of the core's Kohn–Sham level in the ground state, and its final-state part is the rest, which comes from how the hole is screened. Each binding energy is calculated as a difference from the same line in a gas, and put on an absolute scale by the measured N 1s at 405.56 eV in NH₃ (as given in Huang, J. Chem. Theory Comput., 20, 7990, 2024). A shift uses no measured value. The valence edge of Si is its bulk's, at the layer's middle in the clean stack, in each functional's own bands, and a crystal's includes spin–orbit coupling. Its distance from this cell's last filled level is our DFT code's, with r²SCAN's for PBEsol. A measurement from the Fermi level is higher by that level's height over the edge. An IAO charge is an atom's charge in our DFT code's intrinsic atomic orbitals, in HSE06, without the hole. Atoms keep their numbers in the clean stack. A depth counts from the plane that divides two layers, which an interface's own atoms can lie on either side of. Both interfaces are Si(111) under Si₃N₄.", "mean_lines": [{"line": "N 1s", "layer": "amorphous Si₃N₄", "inner_atoms": 39, "of_which_a_hole_counts_in_the_mean": 3, "shift_eV": "the zero", "N 1s binding energy from the valence edge of Si, eV": {"HSE06": 397.21, "r²SCAN": 397.45, "PBEsol": 397.74}, "standard_deviation_of_their_initial_state_shifts_in_PBEsol_eV": 0.43, "slope_of_the_layer's_initial_state_shifts_along_z_in_PBEsol_eV_per_nm": -0.1, "part of the line that is screening by the other layers, in the continuum model, eV": -0.09}], "atoms_with_a_hole": [{"atom": "N147", "place": "0.9 Å into the amorphous Si₃N₄ from interface 1", "bonds_angstrom": {"H148": 1.021, "Si187": 1.696, "Si109": 1.733}, "bond_angles_degrees": [116, 120, 121], "iao_charge": -1.03, "N 1s shift, eV": {"HSE06": -0.44, "r²SCAN": -0.41, "PBEsol": -0.45}, "parts_of_PBEsol's_shift_eV": {"initial_state": -0.27, "final_state": -0.18}}, {"atom": "N238", "place": "1.2 Å into the amorphous Si₃N₄ from interface 1", "bonds_angstrom": {"Si194": 1.752, "Si187": 1.771, "Si110": 1.809}, "bond_angles_degrees": [112, 118, 121], "iao_charge": -1.07, "N 1s shift, eV": {"HSE06": -0.34, "r²SCAN": -0.34, "PBEsol": -0.33}, "parts_of_PBEsol's_shift_eV": {"initial_state": 0.22, "final_state": -0.55}}, {"atom": "N241", "place": "2.7 Å into the amorphous Si₃N₄ from interface 1", "bonds_angstrom": {"Si215": 1.634, "Si175": 1.637}, "bond_angles_degrees": [144], "iao_charge": -1.18, "N 1s shift, eV": {"HSE06": -2.31, "r²SCAN": -2.24, "PBEsol": -2.16}, "parts_of_PBEsol's_shift_eV": {"initial_state": -1.8, "final_state": -0.36}}, {"atom": "N151", "place": "4.6 Å into the amorphous Si₃N₄ from interface 1", "bonds_angstrom": {"H152": 1.01, "Si191": 1.696, "Si210": 1.747}, "bond_angles_degrees": [112, 114, 116], "iao_charge": -1.04, "N 1s shift, eV": {"HSE06": 0.33, "r²SCAN": 0.37, "PBEsol": 0.32}, "parts_of_PBEsol's_shift_eV": {"initial_state": 0.01, "final_state": 0.31}}, {"atom": "N133", "place": "5.2 Å into the amorphous Si₃N₄ from interface 1", "bonds_angstrom": {"H134": 1.024, "Si123": 1.818, "Si204": 1.875, "Si207": 1.883}, "iao_charge": -0.91, "N 1s shift, eV": {"HSE06": 2.08, "r²SCAN": 2.07, "PBEsol": 1.91}, "parts_of_PBEsol's_shift_eV": {"initial_state": 1.81, "final_state": 0.1}}, {"atom": "N266", "place": "5.5 Å into the amorphous Si₃N₄ from interface 1", "bonds_angstrom": {"Si202": 1.745, "Si170": 1.803, "Si199": 1.827}, "bond_angles_degrees": [118, 120, 121], "iao_charge": -1.08, "N 1s shift, eV": {"HSE06": 0.4, "r²SCAN": 0.39, "PBEsol": 0.38}, "parts_of_PBEsol's_shift_eV": {"initial_state": 0.59, "final_state": -0.21}}, {"atom": "N258", "place": "5.5 Å into the amorphous Si₃N₄ from interface 1", "bonds_angstrom": {"Si204": 1.625, "Si196": 1.716, "Si202": 1.755}, "bond_angles_degrees": [93, 126, 129], "iao_charge": -1.12, "N 1s shift, eV": {"HSE06": 0.04, "r²SCAN": 0.05, "PBEsol": 0.05}, "parts_of_PBEsol's_shift_eV": {"initial_state": -0.09, "final_state": 0.14}}, {"atom": "N261", "place": "4.0 Å into the amorphous Si₃N₄ from interface 2", "bonds_angstrom": {"Si176": 1.674, "Si218": 1.731, "Si182": 1.742}, "bond_angles_degrees": [91, 101, 128], "iao_charge": -1.14, "N 1s shift, eV": {"HSE06": -0.43, "r²SCAN": -0.43, "PBEsol": -0.41}, "parts_of_PBEsol's_shift_eV": {"initial_state": -0.48, "final_state": 0.07}}, {"atom": "N155", "place": "1.1 Å into the amorphous Si₃N₄ from interface 2", "bonds_angstrom": {"H156": 1.01, "Si208": 1.691, "Si9": 1.764}, "bond_angles_degrees": [117, 119, 122], "iao_charge": -1.0, "N 1s shift, eV": {"HSE06": 0.16, "r²SCAN": 0.19, "PBEsol": 0.12}, "parts_of_PBEsol's_shift_eV": {"initial_state": 0.19, "final_state": -0.07}}, {"atom": "N272", "place": "1.0 Å into the amorphous Si₃N₄ from interface 2", "bonds_angstrom": {"Si4": 1.8, "Si216": 1.858, "Si174": 1.878}, "bond_angles_degrees": [109, 117, 122], "iao_charge": -1.01, "N 1s shift, eV": {"HSE06": 0.03, "r²SCAN": -0.01, "PBEsol": -0.04}, "parts_of_PBEsol's_shift_eV": {"initial_state": 0.8, "final_state": -0.84}}], "agreement_of_the_functionals_on_those_shifts": {"margin": 0.1, "all methods": {"on_each_atom's_sign": {"agree": 8, "disagree": 0, "too_close_to_tell": 2}, "on_each_pair's_order": {"agree": 39, "disagree": 0, "too_close_to_tell": 6}}, "r²SCAN against HSE06": {"on_each_atom's_sign": {"agree": 8, "disagree": 0, "too_close_to_tell": 2}, "on_each_pair's_order": {"agree": 40, "disagree": 0, "too_close_to_tell": 5}, "mean_difference": 0.012, "mean_absolute_difference_as_percent_of_the_mean_size": 3.7, "mean_absolute_difference_in_changes_between_atoms_as_percent_of_their_mean_size": 3.2}, "PBEsol against HSE06": {"on_each_atom's_sign": {"agree": 8, "disagree": 0, "too_close_to_tell": 2}, "on_each_pair's_order": {"agree": 39, "disagree": 0, "too_close_to_tell": 6}, "mean_difference": -0.013, "mean_absolute_difference_as_percent_of_the_mean_size": 7.8, "mean_absolute_difference_in_changes_between_atoms_as_percent_of_their_mean_size": 7.6}}, "PBEsol's initial-state shifts of all the N atoms, with no hole": [{"layer": "amorphous Si₃N₄", "bonded_to": "two Si and one H", "atoms": 20, "mean_eV": 0.04, "range_eV": [-0.42, 0.47]}, {"layer": "amorphous Si₃N₄", "bonded_to": "three Si and one H", "atoms": 1, "mean_eV": 1.81}, {"layer": "amorphous Si₃N₄", "bonded_to": "two Si", "atoms": 1, "mean_eV": -1.8}, {"layer": "amorphous Si₃N₄", "bonded_to": "three Si", "atoms": 61, "mean_eV": 0.11, "range_eV": [-0.87, 0.98]}], "median minutes for one hole on 32 CPUs, with each functional starting from the last one's orbitals": {"PBEsol": 3.5, "r²SCAN": 4.4, "HSE06": 19.5}, "run_times": ["single points of the ground state in VASP, in PBEsol, then r²SCAN, then HSE06 (280 atoms): 2,130 s on 32 vCPUs (AMD EPYC).", "single points with a core hole in VASP, in PBEsol, then r²SCAN, then HSE06, 10 runs (280 atoms): 1,241 to 2,901 s each on 32 vCPUs (AMD EPYC, Intel Xeon)."]}